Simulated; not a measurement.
{"formula": "CH3O3PSn", "space_group": "P2_1/c", "property": "Mössbauer parameters", "of": {"nucleus": "119Sn"}, "method": {"name": "r²SCAN+rVV10", "program": "dft", "known_error": "In our tests its isomer shifts missed 27 measured ones by 0.12 mm/s on average, and its splittings were typically a quarter off, and too large for tin(II)."}, "notes": ["The parameters are for atoms at rest. Velocities are for the γ ray of 23.87 keV. The splitting has the sign of eQVzz, for the excited level's tabulated quadrupole moment Q of −132 mb (Stone, IAEA, INDC(NDS)-0833, 2021).", "The isomer shift is against CaSnO₃ or SnO₂, from the density at the nucleus by a straight line that is fitted to the measured shifts of 27 sites. How well it ranks similar crystals hasn't been tested.", "Spin–orbit coupling is left out, which can move the gradients at and beside Sn. In our tests it moved some heavy elements' by next to nothing, and Bi's in Bi₂Se₃ by over half.", "The remaining notes are on the crystal's structure and ground state.", "The gap in r²SCAN+rVV10 is typically 20 to 30% too narrow, by our tests."], "structure": {"cell": {"a": 4.56, "b": 15.077, "c": 6.539, "beta": 100.24}, "sites": [["Sn", "4e", 0.0681, 0.1617, 0.2743], ["H", "4e", 0.2978, 0.5372, 0.6154], ["H", "4e", 0.366, 0.0276, 0.7013], ["H", "4e", 0.3891, 0.1047, 0.9106], ["C", "4e", 0.4882, 0.5738, 0.6996], ["P", "4e", 0.3633, 0.6581, 0.8548], ["O", "4e", 0.151, 0.7176, 0.7063], ["O", "4e", 0.2125, 0.6123, 0.0179], ["O", "4e", 0.3613, 0.212, 0.5409]], "relaxed_in": "r²SCAN+rVV10", "starting_structure": "a measured one from the Crystallography Open Database"}, "values": {"sites": {"Sn": {"isomer_shift_mm_per_s": 3.12, "quadrupole_splitting_mm_per_s": 2.24, "Vzz_1e21_V_per_m2": -26.9, "asymmetry": 0.16, "Vzz_axis": "at 42° to its shortest bond (to O)"}}}, "ground_state": {"method": "r²SCAN+rVV10", "program": "dft", "energy_above_hull_meV_per_atom": 0, "magnetic_order": "none"}, "notes_on_the_results": {"notes": ["By Löwdin's projections, Sn's valence shell holds 1.73 s and 1.32 p electrons, of which the p orbital along the axis of Vzz holds 0.66 electrons, and the two across it 0.33 each on average. These counts move charge from anions to cations, so they compare only between sites with like neighbours, and to about 0.03 electron. In our tests such counts followed large changes of a gradient, but not always those of about 10%. In a few test crystals an s electron was worth about +3.6 mm/s of shift, and a p electron −0.4."]}, "run_times": {"this_property": ["r²SCAN+rVV10 single point with electric field gradients (36 atoms, 96 k-points): 17 s on 16 vCPUs (AMD EPYC).", "r²SCAN+rVV10 single point (36 atoms, 96 k-points): 36 s on 16 vCPUs (AMD EPYC).", "Together these used 14 vCPU-minutes."]}}